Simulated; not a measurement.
{"material": "amorphous Mg₀.₇La₀.₃O₁.₁₅ on 4H-SiC", "family": "amorphous insulators on GaN and silicon carbide", "design": {"channel": "4H-SiC", "host": "Mg", "guest": "La", "share": 0.3, "nitrogen": 0}, "what": "one periodic stack of amorphous Mg₀.₇La₀.₃O₁.₁₅ and 4H-SiC(0001), with two interfaces", "formula": "La14Mg33C120H24O66Si120", "method": "Quenched from the melt with the learned potential PET-MAD, and partly relaxed in r²SCAN with the channel's inner planes held. The barriers use this stack's line-up, HSE06 edges for the channel, and dielectric-dependent PBE0 edges for the vibrating glass. The channel is two mirrored halves, whose backs are capped with hydrogen and face each other across a gap.", "check_against_measurements": {"summary": "Barriers for holes were compared with 18 photoemission values from three groups, mostly of simple oxides on GaN. A change of insulator within one group's values was 0.63 eV off, against 1.03 eV for predicting no change, but among the metal oxides alone it was hardly better than predicting no change. Barriers for electrons failed the same check (1.6 eV off, no better than no change), and oxynitrides, the interface's own dipole and the other properties are unchecked.", "properties": {"barrier for holes": {"bar": "missed, with an error in a change of 0.63 eV, where 0.5 was allowed and predicting no change gives 1.03", "least_change_taken_as_resolved": "0.65 eV"}}, "failed": {"barrier for electrons": "an error in a change of 1.63 eV, against a bar of 0.50 and 1.60 for predicting no change"}}, "known_limit": "Against 12 measured cases on GaN and SiC, ten of this method's conduction edges were within about 0.8 eV, as often high as low. MgO's was about 3 eV too low, and that of an oxide of Al and Ti 1.5 eV too high. So a change in the barrier for electrons between insulators was no better than predicting none.", "caveats": ["By our own rule, a cell is partly crystallised if its cations' strongest Bragg peak is over half a perfect crystal's. Glassy ones have 0.15 to 0.4 of it, and some lie between.", "The hybrid's gaps of these glasses can miss those of real films by about 2 eV either way. Silica's is 9.9 eV against a measured 8.9 (Afanas'ev and Stesmans, 2000), and MgO's barriers on GaN are 2.3 eV for holes and 0.1 for electrons, against a measured 1.2 and 2.8 (Supardan and colleagues, 2019)."], "why_null": "On GaN, this method put the conduction edge about 3 eV too low for MgO, and 1.5 eV too high for an oxide of Al and Ti, so it gives no barrier for electrons for insulators like those.", "quench_ps": 14.1, "partly_crystallised": false, "strongest_bragg_peak_of_the_cations": 0.411, "barriers_ev": {"electrons": null, "holes": 2.699}, "r2scan_gap_at_one_k_point_ev": 2.486, "largest_force_left_ev_angstrom": 0.062, "structure_from_learned_potential": {"lattice_angstrom": [[9.228, 5.328, 0.0], [-9.228, 5.328, 0.0], [0.0, 0.0, 44.334]], "sites_fractional": [["Si", 0.9995, 0.5026, 0.6182], ["Si", 0.1652, 0.8339, 0.618], ["Si", 0.9983, 0.0011, 0.6181], ["Si", 0.1653, 0.3346, 0.6179], ["Si", 0.3338, 0.6685, 0.6183], ["Si", 0.333, 0.1694, 0.618], ["Si", 0.4992, 0.5017, 0.6192], ["Si", 0.6652, 0.8341, 0.6192], ["Si", 0.4999, 0.0017, 0.6176], ["Si", 0.666, 0.3353, 0.6183], ["Si", 0.8325, 0.6688, 0.6191], ["Si", 0.8328, 0.1681, 0.6183], ["C", 0.1669, 0.668, 0.6042], ["C", 0.3324, 0.0013, 0.6042], ["C", 0.1655, 0.1677, 0.6041], ["C", 0.3333, 0.5014, 0.6044], ["C", 0.5, 0.8346, 0.6043], ["C", 0.4999, 0.3358, 0.6043], ["C", 0.6657, 0.6681, 0.6049], ["C", 0.8314, 0.0003, 0.6044], ["C", 0.6666, 0.1687, 0.6041], ["C", 0.8327, 0.5022, 0.6045], ["C", 0.9987, 0.8341, 0.6042], ["C", 0.999, 0.335, 0.6042], ["Si", 0.1667, 0.6668, 0.5614], ["Si", 0.3331, 0.0002, 0.5614], ["Si", 0.1663, 0.1667, 0.5613], ["Si", 0.3335, 0.5002, 0.5615], ["Si", 0.5001, 0.8334, 0.5614], ["Si", 0.5001, 0.334, 0.5615], ["Si", 0.6664, 0.6668, 0.5618], ["Si", 0.8328, 0.9998, 0.5615], ["Si", 0.6667, 0.1671, 0.5614], ["Si", 0.8331, 0.5005, 0.5616], ["Si", 0.9996, 0.8333, 0.5615], ["Si", 0.9997, 0.3336, 0.5614], ["C", 0.1667, 0.5, 0.5473], ["C", 0.3333, 0.8333, 0.5473], ["C", 0.1667, 1.0, 0.5473], ["C", 0.3333, 0.3333, 0.5473], ["C", 0.5, 0.6667, 0.5473], ["C", 0.5, 0.1667, 0.5473], ["C", 0.6667, 0.5, 0.5473], ["C", 0.8333, 0.8333, 0.5473], ["C", 0.6667, 1.0, 0.5473], ["C", 0.8333, 0.3333, 0.5473], ["C", 0.0, 0.6667, 0.5473], ["C", 0.0, 0.1667, 0.5473], ["Si", 0.1667, 0.5, 0.5045], ["Si", 0.3333, 0.8333, 0.5045], ["Si", 0.1667, 1.0, 0.5045], ["Si", 0.3333, 0.3333, 0.5045], ["Si", 0.5, 0.6667, 0.5045], ["Si", 0.5, 0.1667, 0.5045], ["Si", 0.6667, 0.5, 0.5045], ["Si", 0.8333, 0.8333, 0.5045], ["Si", 0.6667, 1.0, 0.5045], ["Si", 0.8333, 0.3333, 0.5045], ["Si", 0.0, 0.6667, 0.5045], ["Si", 0.0, 0.1667, 0.5045], ["C", 0.1667, 0.6667, 0.4903], ["C", 0.3333, 0.0, 0.4903], ["C", 0.1667, 0.1667, 0.4903], ["C", 0.3333, 0.5, 0.4903], ["C", 0.5, 0.8333, 0.4903], ["C", 0.5, 0.3333, 0.4903], ["C", 0.6667, 0.6667, 0.4903], ["C", 0.8333, 0.0, 0.4903], ["C", 0.6667, 0.1667, 0.4903], ["C", 0.8333, 0.5, 0.4903], ["C", 0.0, 0.8333, 0.4903], ["C", 0.0, 0.3333, 0.4903], ["Si", 0.1667, 0.6667, 0.4477], ["Si", 0.3333, 0.0, 0.4477], ["Si", 0.1667, 0.1667, 0.4477], ["Si", 0.3333, 0.5, 0.4477], ["Si", 0.5, 0.8333, 0.4477], ["Si", 0.5, 0.3333, 0.4477], ["Si", 0.6667, 0.6667, 0.4477], ["Si", 0.8333, 0.0, 0.4477], ["Si", 0.6667, 0.1667, 0.4477], ["Si", 0.8333, 0.5, 0.4477], ["Si", 0.0, 0.8333, 0.4477], ["Si", 0.0, 0.3333, 0.4477], ["C", 1.0, 0.5, 0.4337], ["C", 0.1667, 0.8333, 0.4337], ["C", 0.0, 0.0, 0.4337], ["C", 0.1667, 0.3333, 0.4337], ["C", 0.3333, 0.6667, 0.4337], ["C", 0.3333, 0.1667, 0.4337], ["C", 0.5, 0.5, 0.4337], ["C", 0.6667, 0.8333, 0.4337], ["C", 0.5, 1.0, 0.4337], ["C", 0.6667, 0.3333, 0.4337], ["C", 0.8333, 0.6667, 0.4337], ["C", 0.8333, 0.1667, 0.4337], ["Si", 1.0, 0.5, 0.391], ["Si", 0.1667, 0.8333, 0.391], ["Si", 0.0, 0.0, 0.391], ["Si", 0.1667, 0.3333, 0.391], ["Si", 0.3333, 0.6667, 0.391], ["Si", 0.3333, 0.1667, 0.391], ["Si", 0.5, 0.5, 0.391], ["Si", 0.6667, 0.8333, 0.391], ["Si", 0.5, 1.0, 0.391], ["Si", 0.6667, 0.3333, 0.391], ["Si", 0.8333, 0.6667, 0.391], ["Si", 0.8333, 0.1667, 0.391], ["C", 0.1667, 0.6667, 0.3767], ["C", 0.3333, 0.0, 0.3767], ["C", 0.1667, 0.1667, 0.3767], ["C", 0.3333, 0.5, 0.3767], ["C", 0.5, 0.8333, 0.3767], ["C", 0.5, 0.3333, 0.3767], ["C", 0.6667, 0.6667, 0.3767], ["C", 0.8333, 0.0, 0.3767], ["C", 0.6667, 0.1667, 0.3767], ["C", 0.8333, 0.5, 0.3767], ["C", 0.0, 0.8333, 0.3767], ["C", 0.0, 0.3333, 0.3767], ["H", 0.1667, 0.6667, 0.3526], ["H", 0.3333, 0.0, 0.3526], ["H", 0.1667, 0.1667, 0.3526], ["H", 0.3333, 0.5, 0.3526], ["H", 0.5, 0.8333, 0.3526], ["H", 0.5, 0.3333, 0.3526], ["H", 0.6667, 0.6667, 0.3526], ["H", 0.8333, 0.0, 0.3526], ["H", 0.6667, 0.1667, 0.3526], ["H", 0.8333, 0.5, 0.3526], ["H", 0.0, 0.8333, 0.3526], ["H", 0.0, 0.3333, 0.3526], ["Si", 0.9983, 0.5012, 0.999], ["Si", 0.1675, 0.8328, 0.0002], ["Si", 0.9981, 0.9985, 0.0003], ["Si", 0.1674, 0.3337, 0.9994], ["Si", 0.3327, 0.6652, 0.9995], ["Si", 0.33, 0.16, 0.0015], ["Si", 0.5002, 0.4995, 0.001], ["Si", 0.6625, 0.8298, 0.9989], ["Si", 0.5029, 0.0009, 0.9993], ["Si", 0.6663, 0.3339, 0.9992], ["Si", 0.8337, 0.6699, 0.9989], ["Si", 0.8374, 0.1658, 0.0008], ["C", 0.1663, 0.6654, 0.0136], ["C", 0.335, 0.9973, 0.0147], ["C", 0.1648, 0.1658, 0.0141], ["C", 0.3331, 0.4994, 0.0141], ["C", 0.4989, 0.8324, 0.0135], ["C", 0.4985, 0.3307, 0.0138], ["C", 0.6668, 0.6667, 0.0141], ["C", 0.8307, 0.9959, 0.014], ["C", 0.6692, 0.1683, 0.0134], ["C", 0.832, 0.5014, 0.013], ["C", 0.0007, 0.8336, 0.014], ["C", 0.0017, 0.3355, 0.0139], ["Si", 0.1666, 0.6664, 0.0565], ["Si", 0.3337, 0.9992, 0.057], ["Si", 0.1661, 0.1666, 0.0568], ["Si", 0.333, 0.5, 0.0568], ["Si", 0.4998, 0.8332, 0.0565], ["Si", 0.5, 0.3329, 0.0568], ["Si", 0.667, 0.667, 0.0567], ["Si", 0.8325, 0.9988, 0.0568], ["Si", 0.667, 0.1671, 0.0565], ["Si", 0.833, 0.5002, 0.0563], ["Si", 1.0, 0.8333, 0.0567], ["Si", 0.0005, 0.3341, 0.0566], ["C", 0.1667, 0.5, 0.0709], ["C", 0.3333, 0.8333, 0.0709], ["C", 0.1667, 1.0, 0.0709], ["C", 0.3333, 0.3333, 0.0709], ["C", 0.5, 0.6667, 0.0709], ["C", 0.5, 0.1667, 0.0709], ["C", 0.6667, 0.5, 0.0709], ["C", 0.8333, 0.8333, 0.0709], ["C", 0.6667, 1.0, 0.0709], ["C", 0.8333, 0.3333, 0.0709], ["C", 0.0, 0.6667, 0.0709], ["C", 0.0, 0.1667, 0.0709], ["Si", 0.1667, 0.5, 0.1136], ["Si", 0.3333, 0.8333, 0.1136], ["Si", 0.1667, 1.0, 0.1136], ["Si", 0.3333, 0.3333, 0.1136], ["Si", 0.5, 0.6667, 0.1136], ["Si", 0.5, 0.1667, 0.1136], ["Si", 0.6667, 0.5, 0.1136], ["Si", 0.8333, 0.8333, 0.1136], ["Si", 0.6667, 1.0, 0.1136], ["Si", 0.8333, 0.3333, 0.1136], ["Si", 0.0, 0.6667, 0.1136], ["Si", 0.0, 0.1667, 0.1136], ["C", 0.1667, 0.6667, 0.1278], ["C", 0.3333, 0.0, 0.1278], ["C", 0.1667, 0.1667, 0.1278], ["C", 0.3333, 0.5, 0.1278], ["C", 0.5, 0.8333, 0.1278], ["C", 0.5, 0.3333, 0.1278], ["C", 0.6667, 0.6667, 0.1278], ["C", 0.8333, 0.0, 0.1278], ["C", 0.6667, 0.1667, 0.1278], ["C", 0.8333, 0.5, 0.1278], ["C", 0.0, 0.8333, 0.1278], ["C", 0.0, 0.3333, 0.1278], ["Si", 0.1667, 0.6667, 0.1704], ["Si", 0.3333, 0.0, 0.1704], ["Si", 0.1667, 0.1667, 0.1704], ["Si", 0.3333, 0.5, 0.1704], ["Si", 0.5, 0.8333, 0.1704], ["Si", 0.5, 0.3333, 0.1704], ["Si", 0.6667, 0.6667, 0.1704], ["Si", 0.8333, 0.0, 0.1704], ["Si", 0.6667, 0.1667, 0.1704], ["Si", 0.8333, 0.5, 0.1704], ["Si", 0.0, 0.8333, 0.1704], ["Si", 0.0, 0.3333, 0.1704], ["C", 1.0, 0.5, 0.1845], ["C", 0.1667, 0.8333, 0.1845], ["C", 0.0, 0.0, 0.1845], ["C", 0.1667, 0.3333, 0.1845], ["C", 0.3333, 0.6667, 0.1845], ["C", 0.3333, 0.1667, 0.1845], ["C", 0.5, 0.5, 0.1845], ["C", 0.6667, 0.8333, 0.1845], ["C", 0.5, 1.0, 0.1845], ["C", 0.6667, 0.3333, 0.1845], ["C", 0.8333, 0.6667, 0.1845], ["C", 0.8333, 0.1667, 0.1845], ["Si", 1.0, 0.5, 0.2272], ["Si", 0.1667, 0.8333, 0.2272], ["Si", 0.0, 0.0, 0.2272], ["Si", 0.1667, 0.3333, 0.2272], ["Si", 0.3333, 0.6667, 0.2272], ["Si", 0.3333, 0.1667, 0.2272], ["Si", 0.5, 0.5, 0.2272], ["Si", 0.6667, 0.8333, 0.2272], ["Si", 0.5, 1.0, 0.2272], ["Si", 0.6667, 0.3333, 0.2272], ["Si", 0.8333, 0.6667, 0.2272], ["Si", 0.8333, 0.1667, 0.2272], ["C", 0.1667, 0.6667, 0.2414], ["C", 0.3333, 0.0, 0.2414], ["C", 0.1667, 0.1667, 0.2414], ["C", 0.3333, 0.5, 0.2414], ["C", 0.5, 0.8333, 0.2414], ["C", 0.5, 0.3333, 0.2414], ["C", 0.6667, 0.6667, 0.2414], ["C", 0.8333, 0.0, 0.2414], ["C", 0.6667, 0.1667, 0.2414], ["C", 0.8333, 0.5, 0.2414], ["C", 0.0, 0.8333, 0.2414], ["C", 0.0, 0.3333, 0.2414], ["H", 0.1667, 0.6667, 0.2655], ["H", 0.3333, 0.0, 0.2655], ["H", 0.1667, 0.1667, 0.2655], ["H", 0.3333, 0.5, 0.2655], ["H", 0.5, 0.8333, 0.2655], ["H", 0.5, 0.3333, 0.2655], ["H", 0.6667, 0.6667, 0.2655], ["H", 0.8333, 0.0, 0.2655], ["H", 0.6667, 0.1667, 0.2655], ["H", 0.8333, 0.5, 0.2655], ["H", 0.0, 0.8333, 0.2655], ["H", 0.0, 0.3333, 0.2655], ["La", 0.3758, 0.5797, 0.8028], ["O", 0.8315, 0.6708, 0.6565], ["Mg", 0.0986, 0.4908, 0.8727], ["O", 0.1629, 0.8322, 0.6553], ["O", 0.2051, 0.0423, 0.7589], ["La", 0.6908, 0.3045, 0.7456], ["Mg", 0.7631, 0.3633, 0.8591], ["O", 0.1687, 0.8378, 0.9633], ["O", 0.9763, 0.3335, 0.9103], ["O", 0.5387, 0.577, 0.8408], ["O", 0.501, 0.501, 0.964], ["O", 0.2424, 0.7109, 0.7851], ["Mg", 0.3964, 0.6448, 0.8767], ["O", 0.1895, 0.1636, 0.9104], ["O", 0.9155, 0.5087, 0.7666], ["Mg", 0.0162, 0.172, 0.9371], ["Mg", 0.9987, 0.1738, 0.6826], ["O", 0.463, 0.0205, 0.8358], ["O", 0.2292, 0.615, 0.9049], ["O", 0.1089, 0.8512, 0.9075], ["O", 0.0967, 0.3106, 0.8552], ["O", 0.4976, 0.8516, 0.7093], ["Mg", 0.1549, 0.9986, 0.9409], ["Mg", 0.3195, 0.1612, 0.7252], ["O", 0.9463, 0.5353, 0.8625], ["Mg", 0.1606, 0.9985, 0.6781], ["O", 0.6204, 0.3211, 0.8256], ["Mg", 0.775, 0.8285, 0.806], ["O", 0.5875, 0.7847, 0.7872], ["O", 0.6713, 0.1709, 0.7061], ["O", 0.9963, 0.0005, 0.6552], ["La", 0.337, 0.8507, 0.9259], ["Mg", 0.6226, 0.4978, 0.811], ["Mg", 0.837, 0.339, 0.6804], ["O", 0.7695, 0.7169, 0.9006], ["La", 0.7122, 0.1891, 0.9307], ["O", 0.4922, 0.3302, 0.7103], ["Mg", 0.6111, 0.5488, 0.8794], ["O", 0.4219, 0.4967, 0.9005], ["O", 0.0009, 0.5069, 0.6555], ["La", 0.0845, 0.9712, 0.8674], ["O", 0.5014, 0.0027, 0.6548], ["La", 0.3108, 0.8784, 0.7447], ["O", 0.2759, 0.6466, 0.8436], ["O", 0.1658, 0.3347, 0.9622], ["La", 0.451, 0.3166, 0.9316], ["O", 0.8389, 0.6866, 0.9618], ["O", 0.833, 0.1688, 0.6554], ["La", 0.6851, 0.9529, 0.7476], ["La", 0.107, 0.4785, 0.7439], ["La", 0.9266, 0.6175, 0.9215], ["O", 0.6654, 0.3359, 0.6557], ["Mg", 0.4946, 0.6761, 0.6856], ["O", 0.6522, 0.6532, 0.7127], ["Mg", 0.9218, 0.185, 0.8788], ["O", 0.8219, 0.5027, 0.7071], ["O", 0.3319, 0.6582, 0.9619], ["O", 0.0007, 0.3445, 0.7044], ["O", 0.5498, 0.8318, 0.8893], ["O", 0.9953, 0.9985, 0.9625], ["La", 0.0005, 0.6312, 0.813], ["O", 0.1619, 0.1618, 0.7047], ["Mg", 0.0234, 0.0189, 0.7348], ["Mg", 0.309, 0.832, 0.8248], ["Mg", 0.1699, 0.5052, 0.6786], ["O", 0.1477, 0.8718, 0.8278], ["Mg", 0.6254, 0.1455, 0.8097], ["O", 0.5124, 0.0063, 0.9623], ["Mg", 0.6623, 0.5, 0.681], ["O", 0.4863, 0.0774, 0.8991], ["O", 0.3343, 0.1732, 0.6551], ["O", 0.4901, 0.103, 0.7725], ["Mg", 0.3223, 0.3368, 0.6798], ["O", 0.6318, 0.3772, 0.889], ["O", 0.6631, 0.8341, 0.6569], ["O", 0.8972, 0.9689, 0.7725], ["O", 0.7798, 0.1741, 0.7815], ["O", 0.33, 0.5008, 0.7092], ["O", 0.492, 0.4251, 0.7756], ["Mg", 0.8214, 0.8509, 0.9387], ["Mg", 0.5691, 0.0004, 0.8689], ["Mg", 0.2571, 0.3131, 0.8777], ["O", 0.8721, 0.0231, 0.907], ["Mg", 0.3351, 0.8383, 0.6788], ["O", 0.9986, 0.5094, 0.9619], ["Mg", 0.5031, 0.1675, 0.6793], ["O", 0.8512, 0.1613, 0.9642], ["O", 0.1658, 0.3583, 0.7834], ["Mg", 0.4908, 0.6466, 0.9402], ["Mg", 0.7459, 0.8672, 0.8795], ["O", 0.7553, 0.1734, 0.8568], ["O", 0.498, 0.5021, 0.6566], ["O", 0.993, 0.8394, 0.7091], ["O", 0.1643, 0.3368, 0.655], ["La", 0.3415, 0.1719, 0.7983], ["Mg", 0.6667, 0.0072, 0.6801], ["O", 0.8658, 0.9538, 0.8423], ["Mg", 0.4793, 0.1918, 0.8634], ["O", 0.6609, 0.3335, 0.9616], ["La", 0.9696, 0.1792, 0.8071], ["O", 0.8429, 0.0012, 0.7079], ["Mg", 0.4783, 0.4861, 0.7331], ["O", 0.3323, 0.011, 0.7025], ["O", 0.8078, 0.6654, 0.8002], ["O", 0.3192, 0.1411, 0.9648], ["O", 0.3039, 0.1926, 0.8513], ["La", 0.8426, 0.6739, 0.7437], ["O", 0.6521, 0.8162, 0.9616], ["Mg", 0.1419, 0.4809, 0.9395], ["Mg", 0.0023, 0.6691, 0.6824], ["Mg", 0.8321, 0.8401, 0.681], ["O", 0.1729, 0.6783, 0.7086], ["O", 0.3353, 0.6709, 0.6557]]}, "structure_after_r2scan": {"lattice_angstrom": [[9.228, 5.328, 0.0], [-9.228, 5.328, 0.0], [0.0, 0.0, 44.334]], "sites_fractional": [["Si", 0.9998, 0.502, 0.6181], ["Si", 0.1655, 0.8335, 0.6179], ["Si", 0.9987, 0.0007, 0.618], ["Si", 0.1656, 0.3342, 0.6178], ["Si", 0.3341, 0.668, 0.6182], ["Si", 0.3333, 0.1688, 0.6179], ["Si", 0.4995, 0.5014, 0.619], ["Si", 0.6655, 0.8336, 0.619], ["Si", 0.5003, 0.0015, 0.6176], ["Si", 0.6663, 0.3346, 0.6181], ["Si", 0.8329, 0.6683, 0.6189], ["Si", 0.8332, 0.1676, 0.6182], ["C", 0.1672, 0.6677, 0.6041], ["C", 0.3328, 0.001, 0.6041], ["C", 0.1658, 0.1675, 0.604], ["C", 0.3334, 0.5011, 0.6043], ["C", 0.5003, 0.8343, 0.6042], ["C", 0.5002, 0.3354, 0.6042], ["C", 0.6662, 0.6677, 0.6048], ["C", 0.8319, 0.0001, 0.6043], ["C", 0.6669, 0.1683, 0.604], ["C", 0.833, 0.5018, 0.6044], ["C", 0.9992, 0.8339, 0.6042], ["C", 0.9993, 0.3347, 0.6041], ["Si", 0.1668, 0.6667, 0.5615], ["Si", 0.3331, 0.0, 0.5615], ["Si", 0.1664, 0.1667, 0.5614], ["Si", 0.3335, 0.5001, 0.5616], ["Si", 0.5001, 0.8333, 0.5615], ["Si", 0.5001, 0.3338, 0.5615], ["Si", 0.6665, 0.6668, 0.5618], ["Si", 0.8328, 0.9997, 0.5616], ["Si", 0.6667, 0.1669, 0.5614], ["Si", 0.8332, 0.5003, 0.5616], ["Si", 0.9997, 0.8332, 0.5615], ["Si", 0.9997, 0.3335, 0.5615], ["C", 0.1667, 0.5, 0.5473], ["C", 0.3333, 0.8333, 0.5473], ["C", 0.1667, 1.0, 0.5473], ["C", 0.3333, 0.3333, 0.5473], ["C", 0.5, 0.6667, 0.5473], ["C", 0.5, 0.1667, 0.5473], ["C", 0.6667, 0.5, 0.5473], ["C", 0.8333, 0.8333, 0.5473], ["C", 0.6667, 1.0, 0.5473], ["C", 0.8333, 0.3333, 0.5473], ["C", 0.0, 0.6667, 0.5473], ["C", 0.0, 0.1667, 0.5473], ["Si", 0.1667, 0.5, 0.5045], ["Si", 0.3333, 0.8333, 0.5045], ["Si", 0.1667, 1.0, 0.5045], ["Si", 0.3333, 0.3333, 0.5045], ["Si", 0.5, 0.6667, 0.5045], ["Si", 0.5, 0.1667, 0.5045], ["Si", 0.6667, 0.5, 0.5045], ["Si", 0.8333, 0.8333, 0.5045], ["Si", 0.6667, 1.0, 0.5045], ["Si", 0.8333, 0.3333, 0.5045], ["Si", 0.0, 0.6667, 0.5045], ["Si", 0.0, 0.1667, 0.5045], ["C", 0.1667, 0.6667, 0.4903], ["C", 0.3333, 0.0, 0.4903], ["C", 0.1667, 0.1667, 0.4903], ["C", 0.3333, 0.5, 0.4903], ["C", 0.5, 0.8333, 0.4903], ["C", 0.5, 0.3333, 0.4903], ["C", 0.6667, 0.6667, 0.4903], ["C", 0.8333, 0.0, 0.4903], ["C", 0.6667, 0.1667, 0.4903], ["C", 0.8333, 0.5, 0.4903], ["C", 0.0, 0.8333, 0.4903], ["C", 0.0, 0.3333, 0.4903], ["Si", 0.1667, 0.6667, 0.4477], ["Si", 0.3333, 0.0, 0.4477], ["Si", 0.1667, 0.1667, 0.4477], ["Si", 0.3333, 0.5, 0.4477], ["Si", 0.5, 0.8333, 0.4477], ["Si", 0.5, 0.3333, 0.4477], ["Si", 0.6667, 0.6667, 0.4477], ["Si", 0.8333, 0.0, 0.4477], ["Si", 0.6667, 0.1667, 0.4477], ["Si", 0.8333, 0.5, 0.4477], ["Si", 0.0, 0.8333, 0.4477], ["Si", 0.0, 0.3333, 0.4477], ["C", 1.0, 0.5, 0.4337], ["C", 0.1667, 0.8333, 0.4337], ["C", 0.0, 0.0, 0.4337], ["C", 0.1667, 0.3333, 0.4337], ["C", 0.3333, 0.6667, 0.4337], ["C", 0.3333, 0.1667, 0.4337], ["C", 0.5, 0.5, 0.4337], ["C", 0.6667, 0.8333, 0.4337], ["C", 0.5, 1.0, 0.4337], ["C", 0.6667, 0.3333, 0.4337], ["C", 0.8333, 0.6667, 0.4337], ["C", 0.8333, 0.1667, 0.4337], ["Si", 1.0, 0.5, 0.391], ["Si", 0.1667, 0.8333, 0.391], ["Si", 0.0, 0.0, 0.391], ["Si", 0.1667, 0.3333, 0.391], ["Si", 0.3333, 0.6667, 0.391], ["Si", 0.3333, 0.1667, 0.391], ["Si", 0.5, 0.5, 0.391], ["Si", 0.6667, 0.8333, 0.391], ["Si", 0.5, 1.0, 0.391], ["Si", 0.6667, 0.3333, 0.391], ["Si", 0.8333, 0.6667, 0.391], ["Si", 0.8333, 0.1667, 0.391], ["C", 0.1667, 0.6667, 0.3767], ["C", 0.3333, 0.0, 0.3767], ["C", 0.1667, 0.1667, 0.3767], ["C", 0.3333, 0.5, 0.3767], ["C", 0.5, 0.8333, 0.3767], ["C", 0.5, 0.3333, 0.3767], ["C", 0.6667, 0.6667, 0.3767], ["C", 0.8333, 0.0, 0.3767], ["C", 0.6667, 0.1667, 0.3767], ["C", 0.8333, 0.5, 0.3767], ["C", 0.0, 0.8333, 0.3767], ["C", 0.0, 0.3333, 0.3767], ["H", 0.1667, 0.6667, 0.3526], ["H", 0.3333, 0.0, 0.3526], ["H", 0.1667, 0.1667, 0.3526], ["H", 0.3333, 0.5, 0.3526], ["H", 0.5, 0.8333, 0.3526], ["H", 0.5, 0.3333, 0.3526], ["H", 0.6667, 0.6667, 0.3526], ["H", 0.8333, 0.0, 0.3526], ["H", 0.6667, 0.1667, 0.3526], ["H", 0.8333, 0.5, 0.3526], ["H", 0.0, 0.8333, 0.3526], ["H", 0.0, 0.3333, 0.3526], ["Si", 0.9985, 0.5009, 0.9991], ["Si", 0.1673, 0.8324, 0.0005], ["Si", 0.9983, 0.9983, 0.0005], ["Si", 0.1673, 0.3327, 0.9994], ["Si", 0.3327, 0.6645, 0.9997], ["Si", 0.3299, 0.1597, 0.0015], ["Si", 0.5003, 0.4991, 0.0008], ["Si", 0.6629, 0.8296, 0.9991], ["Si", 0.5022, 0.9999, 0.9995], ["Si", 0.6665, 0.3334, 0.9989], ["Si", 0.8339, 0.6693, 0.9992], ["Si", 0.8369, 0.1652, 0.0007], ["C", 0.1664, 0.6651, 0.0137], ["C", 0.3351, 0.9973, 0.0148], ["C", 0.165, 0.1654, 0.0142], ["C", 0.3333, 0.499, 0.0141], ["C", 0.4989, 0.8319, 0.0136], ["C", 0.4987, 0.3305, 0.0136], ["C", 0.6668, 0.666, 0.0141], ["C", 0.831, 0.9959, 0.0141], ["C", 0.6689, 0.1676, 0.0133], ["C", 0.8321, 0.5008, 0.013], ["C", 0.0006, 0.8332, 0.0142], ["C", 0.0012, 0.3348, 0.0139], ["Si", 0.1667, 0.6662, 0.0565], ["Si", 0.3338, 0.9991, 0.057], ["Si", 0.166, 0.1665, 0.0568], ["Si", 0.333, 0.4998, 0.0567], ["Si", 0.4997, 0.8329, 0.0564], ["Si", 0.5, 0.3328, 0.0566], ["Si", 0.6669, 0.6668, 0.0566], ["Si", 0.8325, 0.9986, 0.0567], ["Si", 0.667, 0.167, 0.0564], ["Si", 0.833, 0.5, 0.0562], ["Si", 0.9999, 0.8332, 0.0567], ["Si", 0.0004, 0.334, 0.0565], ["C", 0.1667, 0.5, 0.0709], ["C", 0.3333, 0.8333, 0.0709], ["C", 0.1667, 1.0, 0.0709], ["C", 0.3333, 0.3333, 0.0709], ["C", 0.5, 0.6667, 0.0709], ["C", 0.5, 0.1667, 0.0709], ["C", 0.6667, 0.5, 0.0709], ["C", 0.8333, 0.8333, 0.0709], ["C", 0.6667, 1.0, 0.0709], ["C", 0.8333, 0.3333, 0.0709], ["C", 0.0, 0.6667, 0.0709], ["C", 0.0, 0.1667, 0.0709], ["Si", 0.1667, 0.5, 0.1136], ["Si", 0.3333, 0.8333, 0.1136], ["Si", 0.1667, 1.0, 0.1136], ["Si", 0.3333, 0.3333, 0.1136], ["Si", 0.5, 0.6667, 0.1136], ["Si", 0.5, 0.1667, 0.1136], ["Si", 0.6667, 0.5, 0.1136], ["Si", 0.8333, 0.8333, 0.1136], ["Si", 0.6667, 1.0, 0.1136], ["Si", 0.8333, 0.3333, 0.1136], ["Si", 0.0, 0.6667, 0.1136], ["Si", 0.0, 0.1667, 0.1136], ["C", 0.1667, 0.6667, 0.1278], ["C", 0.3333, 0.0, 0.1278], ["C", 0.1667, 0.1667, 0.1278], ["C", 0.3333, 0.5, 0.1278], ["C", 0.5, 0.8333, 0.1278], ["C", 0.5, 0.3333, 0.1278], ["C", 0.6667, 0.6667, 0.1278], ["C", 0.8333, 0.0, 0.1278], ["C", 0.6667, 0.1667, 0.1278], ["C", 0.8333, 0.5, 0.1278], ["C", 0.0, 0.8333, 0.1278], ["C", 0.0, 0.3333, 0.1278], ["Si", 0.1667, 0.6667, 0.1704], ["Si", 0.3333, 0.0, 0.1704], ["Si", 0.1667, 0.1667, 0.1704], ["Si", 0.3333, 0.5, 0.1704], ["Si", 0.5, 0.8333, 0.1704], ["Si", 0.5, 0.3333, 0.1704], ["Si", 0.6667, 0.6667, 0.1704], ["Si", 0.8333, 0.0, 0.1704], ["Si", 0.6667, 0.1667, 0.1704], ["Si", 0.8333, 0.5, 0.1704], ["Si", 0.0, 0.8333, 0.1704], ["Si", 0.0, 0.3333, 0.1704], ["C", 1.0, 0.5, 0.1845], ["C", 0.1667, 0.8333, 0.1845], ["C", 0.0, 0.0, 0.1845], ["C", 0.1667, 0.3333, 0.1845], ["C", 0.3333, 0.6667, 0.1845], ["C", 0.3333, 0.1667, 0.1845], ["C", 0.5, 0.5, 0.1845], ["C", 0.6667, 0.8333, 0.1845], ["C", 0.5, 1.0, 0.1845], ["C", 0.6667, 0.3333, 0.1845], ["C", 0.8333, 0.6667, 0.1845], ["C", 0.8333, 0.1667, 0.1845], ["Si", 1.0, 0.5, 0.2272], ["Si", 0.1667, 0.8333, 0.2272], ["Si", 0.0, 0.0, 0.2272], ["Si", 0.1667, 0.3333, 0.2272], ["Si", 0.3333, 0.6667, 0.2272], ["Si", 0.3333, 0.1667, 0.2272], ["Si", 0.5, 0.5, 0.2272], ["Si", 0.6667, 0.8333, 0.2272], ["Si", 0.5, 1.0, 0.2272], ["Si", 0.6667, 0.3333, 0.2272], ["Si", 0.8333, 0.6667, 0.2272], ["Si", 0.8333, 0.1667, 0.2272], ["C", 0.1667, 0.6667, 0.2414], ["C", 0.3333, 0.0, 0.2414], ["C", 0.1667, 0.1667, 0.2414], ["C", 0.3333, 0.5, 0.2414], ["C", 0.5, 0.8333, 0.2414], ["C", 0.5, 0.3333, 0.2414], ["C", 0.6667, 0.6667, 0.2414], ["C", 0.8333, 0.0, 0.2414], ["C", 0.6667, 0.1667, 0.2414], ["C", 0.8333, 0.5, 0.2414], ["C", 0.0, 0.8333, 0.2414], ["C", 0.0, 0.3333, 0.2414], ["H", 0.1667, 0.6667, 0.2655], ["H", 0.3333, 0.0, 0.2655], ["H", 0.1667, 0.1667, 0.2655], ["H", 0.3333, 0.5, 0.2655], ["H", 0.5, 0.8333, 0.2655], ["H", 0.5, 0.3333, 0.2655], ["H", 0.6667, 0.6667, 0.2655], ["H", 0.8333, 0.0, 0.2655], ["H", 0.6667, 0.1667, 0.2655], ["H", 0.8333, 0.5, 0.2655], ["H", 0.0, 0.8333, 0.2655], ["H", 0.0, 0.3333, 0.2655], ["La", 0.3802, 0.5769, 0.8033], ["O", 0.8324, 0.6701, 0.6563], ["Mg", 0.0931, 0.481, 0.8733], ["O", 0.1638, 0.8318, 0.6552], ["O", 0.2075, 0.0419, 0.7591], ["La", 0.6964, 0.3054, 0.7454], ["Mg", 0.759, 0.3554, 0.8595], ["O", 0.1688, 0.8376, 0.9636], ["O", 0.9759, 0.3275, 0.9105], ["O", 0.5425, 0.5691, 0.8397], ["O", 0.5011, 0.5004, 0.9637], ["O", 0.2463, 0.707, 0.7848], ["Mg", 0.3892, 0.6404, 0.878], ["O", 0.1907, 0.1603, 0.9098], ["O", 0.9236, 0.5077, 0.7658], ["Mg", 0.0144, 0.1697, 0.9374], ["Mg", 0.9992, 0.1727, 0.6821], ["O", 0.4638, 0.0129, 0.8355], ["O", 0.2233, 0.611, 0.905], ["O", 0.1034, 0.8456, 0.9077], ["O", 0.093, 0.3024, 0.8548], ["O", 0.4999, 0.8508, 0.709], ["Mg", 0.1532, 0.9968, 0.941], ["Mg", 0.3211, 0.1617, 0.7253], ["O", 0.9429, 0.5248, 0.8613], ["Mg", 0.1618, 0.9982, 0.6778], ["O", 0.6219, 0.3142, 0.8251], ["Mg", 0.7769, 0.8226, 0.8056], ["O", 0.5902, 0.777, 0.7858], ["O", 0.6725, 0.1708, 0.7062], ["O", 0.9968, 0.9997, 0.6551], ["La", 0.3316, 0.8456, 0.9269], ["Mg", 0.6273, 0.4923, 0.8103], ["Mg", 0.8376, 0.3382, 0.6801], ["O", 0.7635, 0.7078, 0.901], ["La", 0.7073, 0.1818, 0.9306], ["O", 0.493, 0.3293, 0.7092], ["Mg", 0.6072, 0.5416, 0.879], ["O", 0.4179, 0.4908, 0.8996], ["O", 0.0013, 0.5057, 0.6553], ["La", 0.0851, 0.9666, 0.8674], ["O", 0.5022, 0.0022, 0.6548], ["La", 0.3084, 0.8753, 0.7443], ["O", 0.2764, 0.64, 0.8436], ["O", 0.1656, 0.3322, 0.9623], ["La", 0.4482, 0.3145, 0.9316], ["O", 0.8393, 0.6854, 0.962], ["O", 0.8333, 0.1681, 0.6553], ["La", 0.6847, 0.9528, 0.7474], ["La", 0.1156, 0.4764, 0.7433], ["La", 0.9213, 0.611, 0.9221], ["O", 0.6662, 0.3351, 0.6554], ["Mg", 0.4958, 0.6753, 0.6851], ["O", 0.6551, 0.6532, 0.712], ["Mg", 0.9193, 0.1771, 0.8789], ["O", 0.8218, 0.5016, 0.7068], ["O", 0.3321, 0.6572, 0.962], ["O", 0.0016, 0.3437, 0.7044], ["O", 0.5482, 0.8249, 0.8901], ["O", 0.995, 0.9979, 0.9628], ["La", 0.0018, 0.6242, 0.8127], ["O", 0.1629, 0.1617, 0.7047], ["Mg", 0.0242, 0.0179, 0.7344], ["Mg", 0.3088, 0.8256, 0.8246], ["Mg", 0.1701, 0.5052, 0.6783], ["O", 0.1465, 0.8634, 0.828], ["Mg", 0.6284, 0.1388, 0.8098], ["O", 0.5101, 0.0035, 0.9623], ["Mg", 0.6636, 0.4993, 0.6804], ["O", 0.4772, 0.0669, 0.8992], ["O", 0.3343, 0.1719, 0.6549], ["O", 0.496, 0.0942, 0.7719], ["Mg", 0.3239, 0.3363, 0.6795], ["O", 0.6281, 0.3705, 0.8892], ["O", 0.6636, 0.8332, 0.6566], ["O", 0.898, 0.9634, 0.7718], ["O", 0.788, 0.1739, 0.7824], ["O", 0.3322, 0.5, 0.7091], ["O", 0.5001, 0.4182, 0.7741], ["Mg", 0.8221, 0.8484, 0.939], ["Mg", 0.5639, 0.9917, 0.8695], ["Mg", 0.2559, 0.3078, 0.8769], ["O", 0.8731, 0.0159, 0.907], ["Mg", 0.3365, 0.8378, 0.6786], ["O", 0.9992, 0.5089, 0.9619], ["Mg", 0.504, 0.1676, 0.6791], ["O", 0.8493, 0.16, 0.9641], ["O", 0.1743, 0.3554, 0.7834], ["Mg", 0.494, 0.6489, 0.9405], ["Mg", 0.7445, 0.8601, 0.8797], ["O", 0.7486, 0.1658, 0.8597], ["O", 0.4985, 0.5018, 0.6564], ["O", 0.9956, 0.8395, 0.7088], ["O", 0.165, 0.3365, 0.655], ["La", 0.3508, 0.1704, 0.7978], ["Mg", 0.6676, 0.0063, 0.6799], ["O", 0.8655, 0.947, 0.8423], ["Mg", 0.4763, 0.1837, 0.8634], ["O", 0.6626, 0.3327, 0.9611], ["La", 0.977, 0.1727, 0.8061], ["O", 0.8421, 1.0, 0.7077], ["Mg", 0.4828, 0.4859, 0.7325], ["O", 0.3328, 0.0105, 0.7025], ["O", 0.8115, 0.6607, 0.7995], ["O", 0.3181, 0.1405, 0.9648], ["O", 0.3029, 0.1876, 0.8501], ["La", 0.8457, 0.6746, 0.7433], ["O", 0.6538, 0.8167, 0.9619], ["Mg", 0.1414, 0.4774, 0.9398], ["Mg", 0.0031, 0.6679, 0.6819], ["Mg", 0.8319, 0.8384, 0.6807], ["O", 0.174, 0.6773, 0.7081], ["O", 0.3358, 0.6702, 0.6556]]}, "definitions": "The barrier for holes is the channel's valence edge less the insulator's, and that for electrons is the insulator's conduction edge less the channel's. By our own rule, the glass's valence edge passes over one filled level for every 20 anions, which in oxides usually puts it 0.2 to 0.7 eV under the highest, and with nitrogen can put it further. Its conduction edge passes over up to as many empty levels that are spread over fewer than ten atoms.", "run_times": ["r²SCAN and HSE06 on the channel's crystal (8 atoms): 8 s on 16 vCPUs (Intel Xeon).", "melt, quench and vibrations of the glass with PET-MAD, 6 runs (114 atoms): 1,351 to 1,488 s each on 4 vCPUs (Intel Xeon).", "r²SCAN relaxation of the glass in the DFT code, 6 runs (114 atoms): 117 to 315 s each on 16 vCPUs (AMD EPYC, Intel Xeon).", "levels of the glass in the DFT code, once with HSE06 and twice with dielectric-dependent PBE0, 6 runs (114 atoms): 293 to 577 s each on 16 vCPUs (AMD EPYC, Intel Xeon).", "melt and quench of the insulator on the channel with PET-MAD, 10 runs (281 atoms): 624 to 1,552 s each on 16 vCPUs (AMD EPYC, Intel Xeon).", "r²SCAN relaxation of the stack in the DFT code, 10 runs (377 atoms): 259 to 656 s each on 16 vCPUs (Intel Xeon)."]}